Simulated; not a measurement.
{"formula": "Na4Y3SbTe8", "space_group": "R-3m", "property": "Bader charges", "method": {"name": "r²SCAN+rVV10, with Bader's analysis of the density", "program": "our DFT code", "known_error": "In our tests on over 100 crystals, our DFT code's and VASP's mean charges of an element differed by 0.01 e in the median, and by about 0.3 e at most, in perchlorates, where our DFT code's match a calculation with all the electrons."}, "notes": ["Sites are numbered by element in the order of the structure's list, and are given only where an element's atoms differ by 0.05 e or more.", "A Bader charge is not an oxidation state: in a salt it's usually smaller, and in an alloy it also counts how the atoms share the space.", "Our own script averages the atoms' charges, and gives any maximum of the density on a bond between two like atoms of a non-metal or metalloid to those atoms.", "The values leave out spin–orbit coupling.", "The remaining notes are on the crystal's structure and ground state.", "The gap in r²SCAN+rVV10 is typically 20 to 30% too narrow, by our tests.", "With spin–orbit coupling a gap in r²SCAN+rVV10 is usually too narrow, so it needn't be nearer the real one than the gap without."], "values": {"mean_charges_e": {"Na": 0.85, "Y": 1.87, "Sb": 0.76, "Te": -1.22}, "charges_of_unlike_sites_e": {"Te1": -1.37, "Te2": -1.18}, "mean_basin_volumes_Å3": {"Na": 10.1, "Y": 16.4, "Sb": 24.5, "Te": 48.0}}, "structure": {"cell": {"a": 8.81, "c": 22.248}, "sites": [["Na", "3a", 0, 0, 0], ["Na", "9e", 0.5, 0, 0], ["Y", "9d", 0.5, 0, 0.5], ["Sb", "3b", 0, 0, 0.5], ["Te", "6c", 0, 0, 0.2452], ["Te", "18h", 0.1659, 0.8341, 0.5781]], "relaxed_in": "r²SCAN+rVV10", "starting_structure": "a calculated one from the Alexandria database"}, "ground_state": {"method": "r²SCAN+rVV10", "program": "our DFT code", "energy_above_hull_meV_per_atom": 3, "magnetic_order": "none"}, "run_times": {"this_property": ["Our DFT code, r²SCAN+rVV10 single point with Bader charges (16 atoms, 108 k-points): 17 s on 16 vCPUs (Intel Xeon)."]}}